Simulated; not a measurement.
{"material": "amorphous SiO₂/largely crystalline HfO₂ with an oxide layer of 75% Nb and 25% Dy", "family": "dipole layers between amorphous silica and largely crystalline hafnia", "design": {"dopant": "Dy", "codopant": "Nb", "share": 75}, "added_cations_1e14_per_cm2": {"Dy": 1.81, "Nb": 5.44}, "method": "Learned potentials made this structure. NEP89 quenched the two films, and PET-MAD relaxed them, and then, with every mass set to 25 u, melted the middle of the stack at 5000 K, held it at 3200 K for 4.5 ps, cooled it to 1400 K in 9 ps and then to 100 K, and relaxed it. r²SCAN in our DFT code at 500 eV (PAW, Γ point, dipole correction) then relaxed it for up to 12 steps, towards 0.12 eV/Å. Atoms tagged 0 stayed where the potentials put them, and those tagged 2 moved as one body. The undoped stacks' and crystalline oxides' values were calculated beforehand in our DFT code, with the same PAW files. A threshold shift is the vacuum step of a blank, which is the same stack with a layer of HfO₂, less this stack's. The learned potential is poor for open 4f shells, so it melted Y in place of Dy, and only the DFT relaxation tells the two apart. There Dy is trivalent, with its 4f electrons held in the core, so their levels are left out of the gap.", "check_against_measurements": "This method missed its check: for six elements, differences between mean shifts were 0.32 V off, where 0.25 was allowed and predicting no change gives 0.44. That supports a large change's direction, and not its size. The other quantities are unchecked. Measured with Dy alone, in other stacks: about −0.25 V from a 1 nm cap, of which an unknown share reached the interface (Van Elshocht et al., Journal of Vacuum Science and Technology B 27, 209, 2009). No measured shift was compared for Nb.", "limits": "There is no silicon channel, gate metal or fixed charge, and the layer was put at the interface by hand. The potentials have no explicit long-range electrostatics. PET-MAD's energies favour large dipoles more than r²SCAN's do, so it probably exaggerates differences between layers. The slab's free faces can set its gap. The melt's height is fixed by an assumed volume for each oxide, which the added thickness mostly repeats.", "note": "This is one small glass. Its step scatters from glass to glass by 0.6 to 1.2 V, depending on the layer, so only the mean of many is a prediction. A state's shares are as our DFT code divides it among the atoms, and another division would give other shares.", "caution": "Some of these results are doubtful; see the notes after them.", "zero_of_the_shifts": "The blank only adds HfO₂ to HfO₂, which should shift nothing, yet its vacuum step lies 0.26 ± 0.05 V from that of the stack with no layer, for an unknown cause. So the zero of these shifts is unsure by about that much, and those from the blank were mostly more negative than the measured ones. This layer's mean shift is negative from the blank and positive from the stack with no layer, so the calculation doesn't show which way it moves a threshold.", "threshold_shift_of_all_cells_V": {"mean": -0.151, "standard_error": 0.07, "cells": 128, "mean_from_the_stack_with_no_layer": 0.113}, "r2SCAN": {"vacuum_step_hafnia_less_silica_eV": -1.148, "slab_gap_eV": 3.447, "highest_filled_state_shares": {"O": 0.95, "Si": 0.0, "Hf": 0.04, "Nb": 0.0, "Dy": 0.0}, "lowest_empty_state_shares": {"O": 0.31, "Si": 0.0, "Hf": 0.07, "Nb": 0.62, "Dy": 0.0}, "threshold_shift_V": 0.183, "largest_force_left_eV_per_angstrom": 0.584, "dopants": {"Dy": {"effective_coordination_number": 6.32, "oxygen_bond_angstrom": 2.305, "share_of_its_oxygens_on_Si": 0.0, "share_of_its_oxygens_on_Hf": 0.69}, "Nb": {"effective_coordination_number": 4.98, "oxygen_bond_angstrom": 1.937, "share_of_its_oxygens_on_Si": 0.38, "share_of_its_oxygens_on_Hf": 0.48}}, "Si_O_Si_bridges": 41, "oxygens_on_one_Si": 14, "O_O_bonds": 0}, "HSE06_on_that_structure": {"vacuum_step_hafnia_less_silica_eV": -1.214, "slab_gap_eV": 4.556}, "structure_from_the_learned_potentials": {"cell_angstrom": [10.5, 10.5, 30.0], "elements": "O Si Si Si O O O Si O O O O O O O Si O O Si Si O O Si O O Si O O Si O Si O Si O Si O O O Si O O O O O Si Si O O O Si O O O O Si O O Si O O O O O Si O Si O Si Si Si O O O O Hf O O O Hf Hf O Hf O Hf Hf O O Hf O O O O Hf O O O O Hf Hf O O O Hf O O Hf O O O O Hf O Hf Hf O O Hf Hf Hf O O O O O O O O O Hf O O Hf Hf Hf Hf O O O O Hf O O O O Nb O O Dy Nb O O Nb O O O O O O O O Nb Dy O O O O O Nb Nb O", "tags": "00010101100101010011101101110001011110000001000010010101011110101100010112121211111222221212111212222222112122211212121121221211112122121122211111111111111111111111111111", "positions_angstrom": [[7.743, 0.365, 5.807], [9.655, 6.299, 8.426], [7.18, 1.645, 6.682], [8.848, 6.447, 11.441], [1.966, 5.513, 6.009], [4.96, 2.78, 11.611], [10.245, 7.582, 7.641], [2.123, 9.203, 10.579], [0.883, 10.194, 10.965], [6.762, 8.245, 5.613], [7.498, 1.3, 8.26], [10.396, 2.197, 11.074], [8.402, 5.485, 7.776], [6.349, 7.52, 10.714], [0.429, 5.288, 8.348], [8.674, 0.41, 14.485], [3.124, 0.401, 7.034], [3.268, 7.054, 7.772], [1.173, 7.016, 12.426], [3.35, 2.958, 11.348], [5.328, 5.274, 12.046], [9.973, 4.476, 6.056], [5.102, 6.646, 11.287], [4.346, 7.499, 12.409], [5.882, 6.712, 7.6], [9.624, 4.544, 14.655], [0.712, 8.076, 13.555], [7.4, 9.937, 10.314], [1.796, 0.036, 7.904], [5.55, 1.588, 6.483], [4.544, 6.226, 8.358], [1.719, 7.711, 11.065], [3.195, 3.532, 8.45], [9.16, 6.721, 9.881], [9.36, 2.331, 12.322], [9.416, 0.928, 13.137], [7.853, 2.562, 11.771], [1.057, 1.199, 8.798], [6.973, 10.341, 8.809], [4.412, 6.795, 5.474], [4.245, 4.676, 7.976], [9.366, 8.758, 5.622], [4.045, 2.17, 8.559], [3.864, 4.709, 15.279], [7.913, 9.271, 6.202], [8.308, 4.665, 6.378], [7.144, 5.593, 5.575], [2.264, 9.379, 8.949], [2.504, 1.618, 11.041], [2.872, 6.86, 6.194], [5.365, 10.351, 8.451], [4.325, 6.379, 9.925], [7.734, 9.245, 7.851], [3.492, 9.651, 11.378], [6.051, 6.814, 5.988], [2.924, 3.874, 10.05], [7.751, 3.126, 6.352], [7.093, 8.778, 11.416], [8.522, 9.31, 14.557], [6.03, 9.478, 12.438], [10.305, 6.17, 12.118], [1.903, 3.441, 7.438], [7.858, 5.224, 11.749], [0.908, 4.65, 6.915], [2.728, 3.429, 12.812], [4.437, 9.099, 12.581], [0.64, 10.018, 6.933], [0.274, 8.526, 6.441], [4.538, 0.976, 7.601], [1.041, 1.232, 10.457], [1.712, 7.989, 5.804], [8.378, 7.953, 12.061], [9.581, 1.109, 18.42], [2.185, 5.858, 22.705], [4.818, 9.38, 20.443], [10.158, 2.363, 22.499], [6.004, 2.4, 19.13], [2.186, 9.359, 22.708], [4.491, 2.216, 20.355], [10.13, 6.03, 20.392], [6.155, 4.442, 20.698], [7.41, 7.643, 19.275], [10.347, 8.111, 16.392], [3.652, 9.358, 24.106], [6.316, 0.615, 23.004], [7.431, 2.366, 22.706], [4.903, 5.864, 22.521], [6.316, 7.613, 23.004], [0.903, 5.855, 18.862], [4.946, 0.612, 24.478], [7.258, 1.175, 14.598], [7.762, 4.115, 24.522], [10.091, 9.395, 20.417], [5.982, 6.136, 18.702], [0.638, 4.076, 20.805], [7.428, 9.364, 22.709], [8.7, 5.872, 14.625], [3.651, 2.357, 24.106], [8.908, 2.363, 24.086], [10.201, 7.613, 24.453], [7.76, 0.616, 24.521], [10.157, 5.862, 22.498], [3.65, 5.858, 24.103], [4.903, 9.363, 22.522], [0.809, 7.615, 20.898], [9.624, 7.677, 14.634], [2.503, 7.607, 24.522], [6.27, 9.39, 19.059], [2.504, 4.108, 24.521], [4.947, 7.609, 24.479], [1.072, 0.608, 22.986], [3.231, 2.62, 18.744], [4.842, 5.708, 16.804], [1.072, 4.108, 22.984], [0.564, 3.095, 18.43], [2.503, 0.608, 24.526], [4.642, 5.942, 20.346], [8.908, 5.862, 24.086], [10.14, 2.102, 20.213], [3.747, 0.371, 19.715], [10.202, 4.11, 24.454], [6.1, 7.541, 20.878], [10.199, 0.613, 24.454], [4.947, 4.112, 24.48], [3.523, 4.175, 20.762], [4.904, 2.365, 22.523], [5.196, 9.998, 16.644], [3.664, 7.749, 19.982], [7.435, 0.668, 19.13], [8.829, 7.701, 20.646], [2.186, 2.357, 22.708], [2.128, 4.2, 19.255], [1.071, 7.609, 22.984], [8.907, 9.362, 24.086], [10.228, 9.884, 17.302], [7.43, 5.863, 22.707], [8.416, 3.126, 19.677], [9.67, 0.78, 15.751], [7.762, 7.612, 24.52], [6.316, 4.114, 23.004], [10.157, 9.363, 22.499], [0.838, 0.611, 20.861], [8.435, 5.706, 19.153], [6.005, 0.638, 20.915], [6.508, 2.407, 15.878], [3.31, 6.961, 16.485], [7.291, 1.439, 17.234], [3.482, 0.82, 17.426], [0.231, 2.355, 16.689], [0.815, 9.227, 18.834], [9.296, 3.51, 15.904], [4.319, 8.656, 15.858], [3.575, 5.472, 18.535], [4.774, 2.062, 16.027], [1.279, 0.783, 17.025], [5.736, 7.289, 16.054], [8.75, 0.54, 20.676], [2.84, 9.273, 16.94], [6.437, 4.146, 17.129], [1.554, 3.038, 15.616], [7.08, 4.207, 19.016], [2.164, 7.573, 18.265], [6.527, 3.671, 14.139], [2.268, 6.004, 13.082], [3.966, 9.385, 14.098], [8.668, 9.232, 18.586], [0.601, 5.238, 14.872], [6.502, 3.808, 12.329], [2.339, 4.524, 14.281], [9.723, 3.571, 13.331]]}, "structure_after_r2SCAN": {"cell_angstrom": [10.5, 10.5, 30.0], "elements": "O Si Si Si O O O Si O O O O O O O Si O O Si Si O O Si O O Si O O Si O Si O Si O Si O O O Si O O O O O Si Si O O O Si O O O O Si O O Si O O O O O Si O Si O Si Si Si O O O O Hf O O O Hf Hf O Hf O Hf Hf O O Hf O O O O Hf O O O O Hf Hf O O O Hf O O Hf O O O O Hf O Hf Hf O O Hf Hf Hf O O O O O O O O O Hf O O Hf Hf Hf Hf O O O O Hf O O O O Nb O O Dy Nb O O Nb O O O O O O O O Nb Dy O O O O O Nb Nb O", "tags": "00010101100101010011101101110001011110000001000010010101011110101100010112121211111222221212111212222222112122211212121121221211112122121122211111111111111111111111111111", "positions_angstrom": [[7.743, 0.365, 5.807], [9.655, 6.299, 8.426], [7.18, 1.645, 6.682], [8.768, 6.516, 11.378], [1.966, 5.513, 6.009], [4.962, 2.788, 11.463], [10.245, 7.582, 7.641], [2.098, 9.184, 10.56], [0.863, 10.176, 10.963], [6.762, 8.245, 5.613], [7.498, 1.3, 8.26], [10.438, 2.213, 11.018], [8.402, 5.485, 7.776], [6.3, 7.552, 10.747], [0.429, 5.288, 8.348], [8.309, 0.492, 14.18], [3.124, 0.401, 7.034], [3.268, 7.054, 7.772], [1.21, 6.955, 12.243], [3.332, 2.921, 11.294], [5.257, 5.292, 12.013], [9.973, 4.476, 6.056], [5.027, 6.696, 11.313], [4.338, 7.533, 12.506], [5.882, 6.712, 7.6], [9.519, 4.678, 14.404], [0.9, 8.096, 13.348], [7.396, 9.957, 10.313], [1.796, 0.036, 7.904], [5.55, 1.588, 6.483], [4.544, 6.226, 8.358], [1.7, 7.647, 10.864], [3.195, 3.532, 8.45], [9.13, 6.808, 9.842], [9.258, 2.377, 12.107], [9.07, 0.923, 12.822], [7.832, 2.692, 11.421], [1.057, 1.199, 8.798], [6.973, 10.341, 8.809], [4.412, 6.795, 5.474], [4.245, 4.676, 7.976], [9.366, 8.758, 5.622], [4.045, 2.17, 8.559], [3.662, 5.071, 15.032], [7.913, 9.271, 6.202], [8.308, 4.665, 6.378], [7.144, 5.593, 5.575], [2.264, 9.379, 8.949], [2.544, 1.556, 10.958], [2.872, 6.86, 6.194], [5.365, 10.351, 8.451], [4.304, 6.434, 9.92], [7.734, 9.245, 7.851], [3.44, 9.606, 11.413], [6.051, 6.814, 5.988], [2.88, 3.874, 10.034], [7.751, 3.126, 6.352], [7.044, 8.82, 11.408], [8.59, 9.404, 14.572], [5.998, 9.517, 12.424], [10.2, 6.281, 12.105], [1.903, 3.441, 7.438], [7.778, 5.301, 11.623], [0.908, 4.65, 6.915], [2.745, 3.28, 12.778], [4.404, 9.146, 12.631], [0.64, 10.018, 6.933], [0.274, 8.526, 6.441], [4.538, 0.976, 7.601], [1.055, 1.205, 10.438], [1.712, 7.989, 5.804], [8.346, 8.021, 12.071], [9.467, 1.284, 17.912], [1.621, 6.181, 22.199], [4.119, 9.756, 19.907], [9.594, 2.686, 21.993], [5.523, 2.591, 18.531], [1.622, 9.682, 22.202], [4.068, 2.66, 19.885], [9.592, 6.372, 19.862], [5.532, 4.502, 20.237], [6.795, 7.912, 18.653], [10.434, 8.166, 16.015], [3.087, 9.68, 23.6], [5.752, 0.937, 22.498], [6.867, 2.689, 22.2], [4.339, 6.187, 22.015], [5.752, 7.935, 22.498], [0.416, 6.219, 18.374], [4.382, 0.934, 23.972], [6.787, 1.024, 14.233], [7.198, 4.437, 24.016], [9.619, 9.7, 19.875], [5.454, 6.243, 18.411], [0.09, 4.436, 20.316], [6.864, 9.687, 22.203], [8.588, 6.001, 14.343], [3.087, 2.68, 23.6], [8.344, 2.686, 23.58], [9.636, 7.936, 23.947], [7.196, 0.938, 24.015], [9.593, 6.185, 21.992], [3.086, 6.181, 23.597], [4.339, 9.686, 22.016], [0.241, 7.947, 20.428], [9.703, 7.692, 14.25], [1.939, 7.93, 24.016], [5.64, 9.654, 18.604], [1.939, 4.431, 24.015], [4.383, 7.932, 23.973], [0.507, 0.931, 22.48], [2.938, 3.163, 18.228], [4.539, 6.107, 16.518], [0.507, 4.43, 22.478], [0.279, 3.232, 18.132], [1.939, 0.93, 24.02], [4.072, 6.307, 19.936], [8.344, 6.184, 23.58], [9.662, 2.411, 19.75], [3.156, 0.89, 19.352], [9.638, 4.432, 23.948], [5.554, 7.836, 20.369], [9.635, 0.935, 23.948], [4.383, 4.434, 23.974], [2.92, 4.598, 20.318], [4.34, 2.687, 22.017], [5.182, 10.936, 16.356], [3.047, 8.026, 19.598], [6.812, 0.885, 18.61], [8.301, 8.069, 19.946], [1.622, 2.679, 22.202], [1.628, 4.599, 18.781], [0.507, 7.932, 22.478], [8.343, 9.685, 23.58], [9.673, 9.971, 16.68], [6.866, 6.186, 22.201], [7.967, 3.38, 19.191], [9.188, 1.127, 15.391], [7.197, 7.935, 24.014], [5.752, 4.436, 22.498], [9.592, 9.685, 21.993], [0.311, 0.882, 20.391], [7.89, 5.954, 18.668], [5.476, 0.952, 20.404], [6.062, 2.387, 15.469], [3.333, 7.574, 15.923], [7.175, 1.939, 16.875], [2.994, 1.441, 16.923], [-0.138, 2.394, 16.446], [0.268, 9.412, 18.262], [9.224, 3.767, 15.711], [4.517, 9.225, 15.98], [3.035, 5.903, 17.945], [4.258, 2.508, 15.434], [0.938, 0.767, 16.332], [5.825, 7.869, 16.487], [8.215, 0.798, 20.016], [3.154, 9.678, 17.214], [5.989, 4.417, 16.674], [1.468, 3.182, 15.547], [6.581, 4.407, 18.538], [1.728, 7.888, 17.556], [6.575, 3.634, 13.931], [2.192, 5.778, 12.712], [4.056, 9.604, 14.135], [8.026, 9.547, 17.826], [0.487, 5.394, 14.589], [6.466, 3.841, 12.123], [2.204, 4.446, 14.156], [9.628, 3.576, 13.166]]}, "notes_on_the_results": {"known_limit": "Where our DFT code holds a lanthanide's 4f shell in the core, it uses pslibrary's PAW files with an added f projector. That projector was set by agreement with VASP, so a repeat in VASP isn't wholly independent. "}, "run_times": ["melt and quench of 2 cells with the learned potential PET-MAD, 64 runs (170 atoms): 2,602 to 6,623 s each on 4 vCPUs (AMD EPYC, Intel Xeon).", "r²SCAN relaxation in our DFT code, 128 runs (170 atoms): 112 to 731 s each on 16 vCPUs (AMD EPYC, Intel Xeon).", "HSE06 single point in our DFT code, 4 runs (170 atoms): 587 to 910 s each on 16 vCPUs (AMD EPYC, Intel Xeon)."]}